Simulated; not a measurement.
{"formula": "MgZnS2", "space_group": "Pmc2_1", "property": "point defect", "of": {"defect": "Li on Mg's site"}, "method": {"name": "HSE06 supercell at one k-point, with the atoms held where r²SCAN left them after a search in PBEsol, and corrected for its size", "program": "VASP 6.6.1, with our DFT code for the band gap and the permittivities, and pydefect 0.10.1 for the correction", "known_error": "Only two deep acceptors' levels were checked, which were 0.06 and 0.13 eV deeper than measured; it binds localised holes less deeply than our study in r²SCAN, by up to 2 eV in the widest gaps."}, "notes": ["Charges from +1 to −1 were calculated, in a supercell of 48 atoms whose images lie 10.1 Å apart. There, at one mean-value k-point, away from Γ, VASP relaxed nine defect structures with PBEsol, and then, with r²SCAN, the best at each charge that the defect held. A relaxation stops, often at its first step in the second functional, once it is predicted to gain under 4 meV more in the first or 8 meV in the second, and that gain is counted. One that runs out of steps may have up to 50 meV left. The size correction (after Kumagai and Oba) uses a static permittivity of 7.1 to 7.6 by axis.", "This Li has no valence electron left to give once the defect's charge is −1, so at +1 the further holes are on the host's atoms. Only the nearest neighbours are listed, so longer bonds may be left out.", "The remaining notes are on the crystal's structure and ground state.", "The gap in r²SCAN is typically 20 to 30% too narrow, by our tests."], "caution": "Some of these results are doubtful; see the notes after them.", "structure": {"cell": {"a": 3.906, "b": 6.795, "c": 6.368}, "sites": [["Mg", "2a", 0, 0.1708, 0], ["Zn", "2b", 0.5, 0.336, 0.5], ["S", "2a", 0, 0.1737, 0.3853], ["S", "2b", 0.5, 0.3434, 0.8679]], "relaxed_in": "r²SCAN", "starting_structure": "a calculated one from the Alexandria database"}, "values": {"host_band_gap_eV": 3.88, "stable_charges": null, "transition_levels": [{"charges": "+1/-1", "above_valence_band_eV": null, "below_conduction_band_eV": null}]}, "ground_state": {"method": "r²SCAN", "program": "our DFT code", "energy_above_hull_meV_per_atom": 26, "magnetic_order": "none"}, "notes_on_the_results": {"notes": ["VASP then ran HSE06 on three of the defect's structures and on the perfect cell, with the atoms held. Those are the states that were stable in r²SCAN or might become so, and the hybrid hasn't tested any other charge. The valence-band top is the perfect cell's highest level, moved by r²SCAN's step from its k-point to the true top, and the gap of 3.9 eV is HSE06's by our DFT code.", "As the Fermi level rises through the gap, the defect's charge seems to go from +1 to −1. (+1/−1) isn't settled: at a charge of 0, the study in r²SCAN, with self-interaction taken out, traps its hole, and the hybrid binds it less than that study does, and by under 0.6 eV if at all, on a structure from that study. Whatever that state's energy, the charges +1 and −1 cross 0.56 eV above the valence-band top and 3.33 eV below the conduction-band bottom, so the acceptor level is at least that deep. The charge of +1 may not be stable at all, since the state at a charge of 0 may lie lower.", "Counting from the valence-band top, the study from r²SCAN's energies, in the same gap, has (+1/0) unsettled at 0.12 eV; (0/−1) at 0.80 eV. That study's energy at a charge of 0 isn't plain r²SCAN's, whose self-interaction tends to spread a carrier. The trapped hole's energy is taken from its orbital, as calculated in the same structure without that carrier.", "At a charge of −1, it has 4 S at 2.40 to 2.42 Å, where Mg had 4 S at 2.44 Å. At a charge of +1, it has 4 S at 2.31 to 2.43 Å, where Mg had 4 S at 2.44 Å, and lies 0.4 Å off the site, and 2 S atoms have moved 0.9 Å off their sites, and two S have formed a bond of 2.12 Å.", "With self-interaction taken out, the study in r²SCAN traps a hole 0.80 eV from the valence-band top, at a charge of 0. Methods can differ by half an eV or more on such a carrier, even on one structure.", "These further numbers aren't settled. A state at a charge of 0 isn't counted, since a carrier is bound less than in r²SCAN with its self-interaction taken out. If it is counted, then by HSE06's own states, at +1, 0 and −1, the metastable (0/−1) lies 0.36 eV above the valence-band top.", "HSE06 often makes so wide a gap too narrow, by a few tenths of an eV or, in the widest, by over 2 eV, so levels may lie further from one edge or both than is given, and one just inside the true gap may be missed."]}, "run_times": {"this_property": ["Our DFT code, r²SCAN single point (8 atoms, 54 k-points): 7 s on 4 vCPUs (AMD EPYC).", "Our DFT code, HSE06 single point with band energies (8 atoms, 45 k-points, bands at 1 k-point): 25 s on 16 vCPUs (AMD EPYC).", "Our DFT code, r²SCAN single point with band energies (8 atoms, 128 k-points, bands at 4 k-points): 10 s on 4 vCPUs (AMD EPYC).", "Our DFT code, r²SCAN DFPT Γ-point phonons, permittivity and Born charges with their ground state (8 atoms, 54 k-points, further k-points of its own for the field's response): 44 s on 16 vCPUs (Intel Xeon).", "pydefect, finite-size charge corrections, 17 runs: 2 to 4 s each on 4 vCPUs (AMD EPYC), summing to 58 s.", "Its runs, timed or not, include those on the perfect crystal, and the semilocal search for the defect's structures."]}}